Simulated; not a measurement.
{"formula": "Ca3Mg7Pt4", "space_group": "C2/m", "property": "optical response and colour of a metal", "method": {"name": "r²SCAN", "program": "dft", "known_error": "In our tests on 21 metals, its reflectance near 633 nm missed the measured one by 4 percentage points in the median, but by 19 to 28 in copper, TiN and AuAl₂, and in an earlier test by 38 in VN."}, "notes": ["The spectrum is that of independent particles, without local fields or spin–orbit coupling. The free electrons' damping isn't calculated, but taken as 0.1 eV. The transitions between bands are smeared by 0.1 eV, and their lifetimes, which would smooth peaks and dips, are left out.", "A reflectance is a flat surface's at normal incidence, and the colour is that of its mirror reflection in daylight. They and ε are means over polarisations. The film is free-standing and has that mean ε, and the sunlight is AM1.5G. The sphere is far smaller than the wavelength, and a value for a range is a mean over photon energy.", "The lowest plasmon is taken as the first energy at which ε₁ rises through zero with an ε₂ under 2, or under 5 if that zero is sharp. The strongest peak of energy loss can lie far higher. Over 8 eV ε₁ often grazes zero, so the plasmon can be many eV wide, and another zero could have counted. Its energy hasn't been tested against measurement."], "values": {"unscreened_plasma_energy_of_free_electrons_eV": 3.93, "least_unscreened_plasma_energy_over_polarisations_eV": 3.46, "polarisation_of_plasmon_and_onset": "in the direction in which the crystal conducts best", "lowest_plasmon_eV": 9.88, "interband_onset_eV": null, "reflectance_percent": {"450 nm": 60, "550 nm": 69, "633 nm": 70, "650 nm": 70}, "permittivity_at_633_nm": {"ε1": -13, "ε2": 15}, "interband_ε2": {"0.5 eV": 78, "0.75 eV": 59, "1 eV": 41, "1.25 eV": 32, "1.5 eV": 24, "2 eV": 14, "3 eV": 6.2, "5 eV": 3.4}, "plasmonic_quality_−ε1/ε2_at_633_nm": 0.89, "colour_CIELAB": {"L*": 86, "a*": -2, "b*": 7, "C*": 8}, "sunlight_absorbed_by_an_opaque_piece_percent": 30, "daylight_through_a_10_nm_film_percent": 33, "width_of_hyperbolic_range_eV": 0.0, "absorption_of_a_small_sphere_in_water_um2_per_um3": {"400 to 700 nm": 27, "700 to 1350 nm": 4.1}, "mean_interband_ε2_from_800_to_2500_nm": 44}, "structure": {"cell": {"a": 16.298, "b": 4.309, "c": 10.359, "beta": 124.68}, "sites": [["Ca", "2a", 0, 0, 0], ["Ca", "4i", 0.3057, 0, 0.2904], ["Mg", "2c", 0, 0, 0.5], ["Mg", "4i", 0.1697, 0, 0.4257], ["Mg", "4i", 0.3152, 0, 0.9798], ["Mg", "4i", 0.4893, 0, 0.7178], ["Pt", "4i", 0.1081, 0, 0.8168], ["Pt", "4i", 0.3318, 0, 0.7307]], "relaxed_in": "r²SCAN", "starting_structure": "a calculated one from the Alexandria database"}, "ground_state": {"method": "r²SCAN", "program": "dft", "energy_above_hull_meV_per_atom": 33, "magnetic_order": "none"}, "notes_on_the_results": {"notes": ["The free electrons' plasma energy is 3.93 eV (4.3 along b, 4.0 at 53° from a and 3.5 at 18° from c). The plasmon is given for light polarised in the direction in which the crystal conducts best. With the transitions between bands, the lowest plasmon lies at 9.88 eV, where that polarisation's ε₁ rises through zero and ε₂, with the free electrons' part, is 1.3.", "For light polarised in the direction in which the crystal conducts best, the ε₂ of the transitions between bands is already over 1 at 0.3 eV, the lowest energy that is looked at, so no onset is given. A clear window, in which it stays under 1 just above the plasmon, is looked for only where the plasmon lies under 5 eV.", "At 633 nm, depending on the polarisation, the reflectance runs from 67 to 72%, a contrast of 5 points.", "The absorption of a small sphere of it in water has no strong, clear peak between 0.5 and 5 eV, but rises to 135 μm² per μm³ by 5 eV. The sphere's plasmon needs ε₁ near −3.5 and a small ε₂."]}, "run_times": {"this_property": ["r²SCAN single point with independent-particle optics (14 atoms, 240 k-points, 208 bands, k·p interpolation between the k-points): 89 s on 16 vCPUs (AMD EPYC)."]}}